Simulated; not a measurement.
{"formula": "Sr2CuRuO6", "space_group": "I4/m", "property": "magnetic moments under pressure", "method": {"name": "r²SCAN, from cells of slightly less and more volume with the shape and atoms relaxed, at 0 K", "program": "dft", "known_error": "In our tests of r²SCAN on three strongly magnetic metals, the net moment's fall with pressure was within 12% of the measured one in two of them, but three times too small in YFe₂, and in 29 crystals whose d ln m/d ln V was 1 or more, another meta-GGA found no magnetic order in half, and typically differed by a factor of two in the rest."}, "notes": ["The remaining notes are on the crystal's structure and ground state.", "r²SCAN binds monovalent Cu in oxides too weakly against divalent Cu and the metal, by about 0.1 eV for each Cu atom in our test against measurement. So it makes Cu₂O unstable against CuO and Cu, though the real one is stable.", "Without a U, r²SCAN can turn an insulating oxide or halide with moments into a metal.", "r²SCAN can give a metal moments that are too large, or that the real one lacks, and can choose the wrong order."], "caution": "The crystal's structure or ground state is in some doubt; see the notes after the results.", "structure": {"cell": {"a": 5.236, "c": 8.798}, "sites": [["Sr", "4d", 0, 0.5, 0.25], ["Cu", "2a", 0, 0, 0], ["Ru", "2b", 0, 0, 0.5], ["O", "4e", 0, 0, 0.2787], ["O", "8h", 0.1843, 0.3063, 0]], "relaxed_in": "r²SCAN", "starting_structure": "a calculated one from the Alexandria database"}, "values": {"log_moment_slope_with_log_volume": -0.06, "hydrostatic_bulk_modulus_GPa": 133}, "ground_state": {"method": "r²SCAN", "program": "dft", "energy_above_hull_meV_per_atom": 38, "magnetic_order": "antiferromagnetic"}, "notes_on_the_results": {"notes": ["With 2% less and more volume (steps of 0.02 in ln V), and the shape and atoms relaxed, in the same magnetic order, the pressure changes by +2.79 and −2.51 GPa, which is a bulk modulus of 133 GPa. Each 1% of volume changes a by 0.19% and c by 0.62%.", "The integral of the spin density's size, which is 0.27 μB per atom, changes by +0.16% when squeezed and by −0.08% when stretched, so d ln m/d ln V is −0.06.", "The remaining notes are on the crystal's structure and ground state.", "The ground state leaves out spin–orbit coupling, which is strong on Ru, and can change or remove the moments, and with them the order and any gap."]}, "run_times": {"this_property": ["r²SCAN relaxation in a fixed cell, 9 runs (20 atoms, 392 k-points, spin-polarised): from 37 s (2 steps) to 75 s (4 steps) on 16 vCPUs (AMD EPYC), summing to 7.5 min."]}}